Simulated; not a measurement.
{"formula": "Cu(IO3)(OH)", "space_group": "Pnma", "property": "magnetic ground state among collinear orders", "method": {"name": "r²SCAN+rVV10", "program": "dft", "known_error": "On insulators without a U in our tests, it told rightly whether a magnet has a net moment or is an antiferromagnet in 124 of 135, missed measured ordered moments by 0.4 μB on average, and gave an order to 9 of 22 that really have none. Its competing phases and elements may have used one too. Put on one zero, their energies agreed within 0.13 meV per atom in nine of ten, but about one magnetic run in fifty ended in another state."}, "notes": ["The moments are spins alone, and a site's is that within a sphere whose radius is about 0.4 of its atom's shortest bond.", "A label such as O3 counts that element's sites, in the structure's order.", "The values with spin–orbit coupling rest on a further run, with no atom moved and the spins started along c. All the others leave it out.", "Without a U, the gap in r²SCAN+rVV10 of a compound with moments on an open d shell can be several times too narrow."], "caution": "Some of these results are doubtful; see the notes after them.", "structure": {"cell": {"a": 10.945, "b": 6.753, "c": 4.479}, "sites": [["Cu", "4a", 0, 0, 0], ["H", "4c", -0.0051, 0.25, 0.4107], ["I", "4c", 0.2397, 0.25, 0.0245], ["O", "4c", 0.0254, 0.25, 0.2042], ["O", "4c", 0.3797, 0.25, 0.8098], ["O", "8d", 0.1592, 0.051, 0.8149]], "relaxed_in": "r²SCAN+rVV10", "starting_structure": "a measured one from the Crystallography Open Database"}, "values": {"magnetic_order": "antiferromagnetic", "kind_of_order_is_decided_in_this_method": true, "net_moment_μB_per_formula_unit": 0.0, "site_moments_μB": {"Cu": [0.67, -0.67], "O3": [0.06, -0.06]}, "with_spin_orbit": {"sizes_of_spin_moments_μB": {"Cu": 0.66}}, "without_it_on_the_same_k_points": {"sizes_of_spin_moments_μB": {"Cu": 0.67}}, "list_of_orders": [{"order": "the ground state's order (spins opposed in all of the Cu–Cu pairs at 3.36 Å, none at 4.49 Å and all at 5.92 Å)", "energy_meV_per_magnetic_atom": -18.9}, {"order": "spins opposed in all of the Cu–Cu pairs at 3.36 Å, none at 4.49 Å and half at 5.92 Å", "energy_meV_per_magnetic_atom": -18.3}, {"order": "spins opposed in all of the Cu–Cu pairs at 3.36 Å, all at 4.49 Å and half at 5.92 Å", "energy_meV_per_magnetic_atom": -18.3}, {"order": "spins opposed in all of the Cu–Cu pairs at 3.36 Å, none at 4.49 Å and none at 5.92 Å", "energy_meV_per_magnetic_atom": -17.7}, {"order": "parallel spins", "energy_meV_per_magnetic_atom": 0}]}, "ground_state": {"method": "r²SCAN+rVV10", "program": "dft", "energy_above_hull_meV_per_atom": 0}, "notes_on_the_results": {"notes": ["By their coarse meshes of k-points, the list's energies can be several meV off.", "Its cell's c ends 6% shorter than in the measured structure from which it began. The calculation leaves out thermal and zero-point expansion.", "Spins are opposed in all of the Cu–Cu pairs at 3.38 Å and in none at 4.48 Å. The spins form alternating (110) layers, 2.9 Å apart.", "This is the lowest state found from 16 collinear starts. The list's distances and energies, per Cu, are from rougher runs with fewer k-points, on the structure relaxed from parallel spins. With the two compared states relaxed and with the full k-points, this state lies 21 meV per Cu below parallel spins. The list leaves out further states, from −9.2 up."]}}